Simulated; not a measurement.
{"formula": "ScCuSi", "space_group": "P-62m", "property": "relaxed structure and formation energy", "method": {"name": "r²SCAN", "program": "dft", "known_error": "On alloys and other crystals with few anions or none in our tests, it missed measured formation enthalpies by 0.05 eV per atom and volumes by 1.5% on average."}, "notes": ["A learned potential took the relaxation's first steps, and DFT finished it. No distortion of lower symmetry was looked for, except any that an order of spins or orbitals brings, so the crystal may be unstable against one.", "The hull is built from a list of measured and predicted phases of these elements, in the same method. Most of those were relaxed by a learned potential and then loosely by DFT, which in a few left the potential's cell as it was.", "In our tests the cohesive energies of 22 transition metals missed by 0.4 eV per atom on average, and a compound carries its elements' errors in proportion.", "The states at the Fermi level are averaged over about 0.1 eV.", "A label such as Si1 counts that element's sites, in the structure's order.", "The formation energy is relative to hcp Sc (ferromagnetic in r²SCAN, unlike the real metal; the moments lower it by about 40 meV per atom), fcc Cu and diamond Si."], "structure": {"cell": {"a": 6.381, "c": 3.935}, "sites": [["Sc", "3f", 0.431, 0, 0], ["Cu", "3g", 0.758, 0, 0.5], ["Si", "1a", 0, 0, 0], ["Si", "2d", "1/3", "2/3", 0.5]], "relaxed_in": "r²SCAN", "before_relaxation": {"source": "a calculated one from the Materials Project", "space_group": "P-62m", "cell": {"a": 6.383, "c": 3.943}, "sites": [["Sc", "3f", 0.4309, 0, 0], ["Cu", "3g", 0.7582, 0, 0.5], ["Si", "1a", 0, 0, 0], ["Si", "2d", "1/3", "2/3", 0.5]]}}, "values": {"formation_energy_eV_per_atom": -0.696, "energy_above_hull_meV_per_atom": 0, "cohesive_energy_eV_per_atom": 4.89, "band_gap_eV": 0.0, "states_at_fermi_level_per_eV_per_atom": 0.16, "unenhanced_sommerfeld_coefficient_mJ_per_K2_per_mol_of_atoms": 0.39, "density_g_per_cm3": 4.9, "volume_Å3_per_atom": 15.42, "magnetic_order": "none", "dimensions_of_bonding": 3, "is_polar": false, "nearest_neighbours_Å": {"Cu–Si": 2.47, "Sc–Si": 2.73}, "neighbours": {"Sc": "5 Si (4 at 2.73 and 1 at 2.75 Å), 6 Cu (2 at 2.87 and 4 at 3.09 Å) and 4 Sc at 3.28 Å", "Cu": "4 Si (2 at 2.47 and 2 at 2.50 Å), 2 Cu at 2.67 Å and 6 Sc (2 at 2.87 and 4 at 3.09 Å)", "Si1": "6 Cu at 2.50 Å and 3 Sc at 2.75 Å", "Si2": "3 Cu at 2.47 Å and 6 Sc at 2.73 Å"}, "shortest_distances_of_other_pairs_Å": {"Si–Si": 3.68}, "lowest_mixture_of_other_formulas": [{"formula": "Sc3Cu4Si4", "space_group": "Immm", "share_of_atoms": 0.367, "formation_energy_eV_per_atom": -0.652, "structure_is_from": "the Materials Project"}, {"formula": "Sc2CuSi2", "space_group": "C2/m", "share_of_atoms": 0.333, "formation_energy_eV_per_atom": -0.744, "structure_is_from": "Alexandria"}, {"formula": "Sc3Cu4Si2", "space_group": "P-62m", "share_of_atoms": 0.3, "formation_energy_eV_per_atom": -0.542, "structure_is_from": "Alexandria"}], "energy_above_that_mixture_meV_per_atom": -46}, "measured": ["Measured: density 4.85 g/cm³ (Fe2P type, X-ray density, X-ray powder diffraction)."], "notes_on_the_results": {"notes": ["Another structure of this formula, one built by analogy with a form of ScCuSn, in space group P6_3mc, is level with the crystal, and its volume is about 2% larger.", "The relaxed crystal is itself among the listed phases, one from the Materials Project, and the Materials Project or the COD lists a sample in its space group.", "No lower state came from starting with parallel spins.", "Its electrons could fill whole bands, but these overlap the next by at least 0.71 eV."]}, "run_times": {"relaxation_and_ground_state": ["r²SCAN single point, 5 runs (9 atoms): from 10 s (324 k-points, light settings) to 73 s (324 k-points, spin-polarised, light settings) on 4 vCPUs (Intel Xeon), summing to 3.0 min.", "r²SCAN relaxation (9 atoms, 360 k-points, 6 steps): 87 s on 4 vCPUs (Intel Xeon).", "r²SCAN single point with band energies, 2 runs (9 atoms, 360 k-points): 12 s (bands at 168 k-points) and 29 s (bands at 430 k-points) on 16 vCPUs.", "r²SCAN single point with band energies, 2 runs (9 atoms, 360 k-points): 26 s (bands at 8 k-points) and 29 s (bands at 11 k-points) on 4 vCPUs (Intel Xeon).", "Together these used 32 vCPU-minutes."]}}